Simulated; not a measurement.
{"material": "La₃In on H-terminated diamond(111)", "family": "contacts to diamond", "design": {"semiconductor": "diamond", "face": "(111)", "contact": "La3In", "termination": "H"}, "name": "La₃In on H-terminated diamond(111)", "semiconductor": "diamond", "semiconductor_face": "(111)", "contact": "La3In", "contact_structure": "relaxed from COD 1538828", "contact_space_group": "Pm-3m", "spin": "none, so any magnetic order is left out", "terminating_element": "H", "segregated_element": null, "method": "Periodic cells of alternating semiconductor and contact, each with two interfaces and its own orientation of the contact, which takes the strain. The learned potential PET-MAD chose each cell's endings and arrangement. Our DFT code then relaxed all but the semiconductor's middle in r²SCAN (PAW, 480 eV). A barrier joins r²SCAN's Fermi level to the bulk's HSE06 band edges through the electrostatic potential in that middle, with spin–orbit coupling in the valence edge. It and the interface energy are means of the cell's two interfaces. The interface energy is against the bulk semiconductor and the strained contact, whose strain energy is the learned potential's, at the chemical potentials given, which are in the middle of any range that is left free, and against the pure element for any added atoms. That with no reservoir has each cell at the potentials that favour it least, of those that the two crystals allow. A relaxation has settled once its forces are under 0.12 eV/Å and the next step promises under 0.03 eV, or once they are under 0.35 eV/Å and two steps have gained under 0.03 eV.", "check_against_measurements": {"summary": "This method failed its comparison with measurements on such contacts. Against published hole barriers of 38 contacts on bare or terminated diamond, it was 0.62 eV off (root mean square), and 0.31 eV too high on average. The difference between two contacts or terminations was 0.66 eV off, which ties with the 0.67 eV of predicting none. Compounds and interface energies are unchecked. That comparison came before terminated faces were made to keep their order, and a rerun of most of those cases was no better. The calculated gap is 5.30 eV, against a measured 5.47 (as quoted by Baumann and Nemanich, Journal of Applied Physics 83, 2072, 1998). So these values are this method's, and aren't known to be a real contact's.", "properties": {}}, "notes": ["the interface energy includes the added atoms' binding, against their own gas or crystal, so it can be negative", "every interface is clean and at 0 K; the search lets the outer 3 to 4 Å of each crystal mix, which for a reactive metal can take up most or all of the contact, as that may be only 11 Å thick", "the search is short and can miss the lowest arrangement, and the barriers have no image lowering or band bending", "the k-mesh is shifted to leave out the zone's centre, so states at a band's very edge aren't sampled; a negative barrier means that the Fermi level lies in the band, and its size is rough", "VASP supplied the band edges' small steps from the k-mesh to the true extrema, and the spin–orbit shift", "each face has one terminating atom for each of its outer atoms, and the search favoured arrangements that keep that layer on it under the contact"], "caution": "Some of these results are doubtful; see the notes after them.", "electron_barrier_eV": 3.7, "hole_barrier_eV": 1.6, "hse06_band_gap_eV": 5.3, "interface_energy_J_per_m2": -0.23, "interface_energy_with_no_reservoir_J_per_m2": -0.23, "values_are": "means over the cells", "cells_without_a_result": 0, "barrier_standard_error_eV": 0.1, "barrier_standard_error_is": "from the 0.14 eV by which such a contact's cells usually scatter", "chemical_potentials_against_the_elements_eV": {"C": 0.0, "La": -0.26, "In": -0.79}, "cells": [{"contact_face": "(111)", "contact_strains_percent": [5.2, 5.2], "area_angstrom2": 49.4, "formula": "C180H18In5La15", "electron_barrier_eV": 3.71, "hole_barrier_eV": 1.59, "interface_energy_J_per_m2": -0.22, "k_mesh": [4, 4, 1], "largest_force_eV_per_angstrom": 0.269, "relaxation_settled": true, "thickest_mixed_layer_angstrom": 0.0, "contact_atoms": 20, "contact_atoms_over_3.6_angstrom_from_the_semiconductors": 20, "structure_from_the_learned_potential": {"lattice_angstrom": [[7.553, 0.0, 0.0], [-3.777, 6.541, 0.0], [-1.64, -0.952, 38.282]], "species": ["In", "La", "La", "La", "La", "La", "In", "La", "H", "H", "H", "H", "H", "H", "H", "H", "H", "C", "C", "C", "C", "C", "C", "C", "C", "C", "C", "C", "C", "C", "C", "C", "C", "C", "C", "C", "C", "C", "C", "C", "C", "C", "C", "C", "C", "C", "C", "C", "C", "C", "C", "C", "C", "C", "C", "C", "C", "C", "C", "C", "C", "C", "C", "C", "C", "C", "C", "C", "C", "C", "C", "C", "C", "C", "C", "C", "C", "C", "C", "C", "C", "C", "C", "C", "C", "C", "C", "C", "C", "C", "C", "C", "C", "C", "C", "C", "C", "C", "C", "C", "C", "C", "C", "C", "C", "C", "C", "C", "C", "C", "C", "C", "C", "C", "C", "C", "C", "C", "C", "C", "C", "C", "C", "C", "C", "C", "C", "C", "C", "C", "C", "C", "C", "C", "C", "C", "C", "C", "C", "C", "C", "C", "C", "C", "C", "C", "C", "C", "C", "C", "C", "C", "C", "C", "C", "C", "C", "C", "C", "C", "C", "C", "C", "C", "C", "C", "C", "C", "C", "C", "C", "C", "C", "C", "C", "C", "C", "C", "C", "C", "C", "C", "C", "C", "C", "C", "C", "C", "C", "C", "C", "C", "C", "C", "C", "C", "C", "H", "H", "H", "H", "H", "H", "H", "H", "H", "La", "La", "La", "In", "La", "La", "In", "La", "La", "La", "In", "La"], "cartesian_positions_angstrom": [[1.644, 3.557, -17.451], [7.289, 0.373, -17.548], [3.87, 0.104, -17.31], [5.244, 3.41, -17.15], [1.738, 1.486, -14.907], [3.237, 4.588, -14.662], [-0.166, 4.456, -14.663], [5.527, 1.257, -14.375], [3.774, 2.184, -11.617], [1.258, 2.181, -11.615], [-3.775, 6.543, -11.61], [2.511, 4.36, -11.607], [-2.504, 4.359, -11.606], [1.262, 6.531, -11.602], [-1.256, 6.539, -11.602], [0.002, 4.361, -11.595], [-1.251, 2.195, -11.612], [3.778, 2.183, -10.51], [1.257, 2.178, -10.508], [0.002, 4.359, -10.493], [3.777, 6.54, -10.502], [2.52, 0.001, -10.497], [-2.516, 4.36, -10.501], [2.519, 4.359, -10.498], [1.26, 6.544, -10.491], [-1.258, 2.185, -10.502], [6.298, 0.732, -10.026], [2.517, 2.904, -10.027], [3.778, 5.087, -10.023], [5.035, 2.907, -10.024], [3.777, 0.732, -10.024], [-1.259, 5.087, -10.019], [0.002, 2.904, -10.02], [1.258, 0.727, -10.025], [1.262, 5.089, -10.021], [3.779, 5.09, -8.479], [0.002, 2.909, -8.479], [5.038, 2.911, -8.48], [-1.255, 5.09, -8.477], [6.296, 0.727, -8.481], [2.516, 2.907, -8.481], [1.258, 5.092, -8.478], [3.778, 0.728, -8.48], [1.259, 0.725, -8.481], [1.259, 3.638, -7.965], [0.0, 1.454, -7.969], [2.518, 1.452, -7.968], [-2.515, 5.814, -7.964], [0.001, 5.818, -7.962], [5.037, 1.457, -7.969], [3.775, 3.635, -7.97], [2.519, 5.815, -7.966], [-1.256, 3.635, -7.966], [1.256, 3.637, -6.422], [-0.001, 1.456, -6.425], [-0.002, 5.817, -6.421], [2.52, 1.453, -6.426], [-2.522, 5.81, -6.423], [2.518, 5.809, -6.422], [3.778, 3.636, -6.427], [5.031, 1.456, -6.426], [-1.262, 3.632, -6.423], [3.775, 2.183, -5.908], [-3.777, 6.542, -5.912], [5.036, 4.359, -5.903], [-0.005, 4.362, -5.91], [-1.264, 6.541, -5.911], [1.262, 2.182, -5.914], [1.261, 6.543, -5.914], [2.518, 4.356, -5.909], [6.29, 2.178, -5.911], [3.772, 2.177, -4.366], [-2.52, 4.359, -4.362], [-0.003, -0.002, -4.37], [2.513, -0.001, -4.371], [-0.002, 4.36, -4.368], [1.256, 2.179, -4.372], [5.035, 0.001, -4.372], [6.292, 2.178, -4.37], [2.512, 4.362, -4.368], [5.033, 2.902, -3.855], [3.772, 5.087, -3.855], [6.294, 0.724, -3.854], [-0.003, 2.905, -3.855], [-1.26, 5.088, -3.855], [1.255, 0.726, -3.856], [2.514, 2.907, -3.856], [1.255, 5.089, -3.854], [3.773, 0.722, -3.856], [5.036, 2.907, -2.313], [3.777, 5.088, -2.313], [6.294, 0.727, -2.313], [0.0, 2.907, -2.313], [-1.259, 5.088, -2.313], [1.259, 0.727, -2.313], [2.518, 2.907, -2.313], [1.259, 5.088, -2.313], [3.777, 0.727, -2.313], [-1.259, 3.634, -1.799], [-2.518, 5.814, -1.799], [0.0, 1.454, -1.799], [1.259, 3.634, -1.799], [0.0, 5.814, -1.799], [2.518, 1.454, -1.799], [3.777, 3.634, -1.799], [2.518, 5.814, -1.799], [5.036, 1.454, -1.799], [-1.259, 3.634, -0.257], [-2.518, 5.814, -0.257], [0.0, 1.454, -0.257], [1.259, 3.634, -0.257], [0.0, 5.814, -0.257], [2.518, 1.454, -0.257], [3.777, 3.634, -0.257], [2.518, 5.814, -0.257], [5.036, 1.454, -0.257], [0.0, 4.361, 0.257], [-1.259, 6.541, 0.257], [1.259, 2.18, 0.257], [2.518, 4.361, 0.257], [1.259, 6.541, 0.257], [3.777, 2.18, 0.257], [5.036, 4.361, 0.257], [0.0, 0.0, 0.257], [-1.259, 2.18, 0.257], [0.0, 4.361, 1.799], [-1.259, 6.541, 1.799], [1.259, 2.18, 1.799], [2.518, 4.361, 1.799], [1.259, 6.541, 1.799], [3.777, 2.18, 1.799], [5.036, 4.361, 1.799], [0.0, 0.0, 1.799], [-1.259, 2.18, 1.799], [1.259, 5.088, 2.313], [3.777, 0.727, 2.313], [2.518, 2.907, 2.313], [3.777, 5.088, 2.313], [6.294, 0.727, 2.313], [5.036, 2.907, 2.313], [-1.259, 5.088, 2.313], [1.259, 0.727, 2.313], [0.0, 2.907, 2.313], [1.264, 5.081, 3.857], [3.779, 0.722, 3.851], [2.526, 2.904, 3.857], [3.78, 5.085, 3.856], [6.299, 0.721, 3.857], [5.038, 2.903, 3.857], [-1.256, 5.083, 3.855], [1.264, 0.721, 3.856], [0.001, 2.902, 3.859], [5.037, 1.447, 4.37], [0.005, 1.447, 4.367], [-1.257, 3.631, 4.369], [3.781, 3.633, 4.369], [1.264, 3.626, 4.364], [-2.514, 5.81, 4.366], [2.522, 1.45, 4.368], [2.52, 5.81, 4.366], [0.005, 5.81, 4.365], [0.006, 1.447, 5.906], [3.781, 3.625, 5.91], [2.521, 1.445, 5.908], [-2.512, 5.811, 5.908], [5.038, 1.445, 5.912], [1.263, 3.628, 5.905], [-1.254, 3.628, 5.909], [0.002, 5.809, 5.906], [2.523, 5.81, 5.906], [6.3, 2.173, 6.42], [0.005, -0.004, 6.421], [1.264, 2.175, 6.42], [0.006, 4.356, 6.421], [-2.512, 4.356, 6.42], [2.521, 4.356, 6.419], [1.263, 6.532, 6.424], [-1.254, 6.535, 6.428], [3.779, 2.172, 6.425], [3.78, 6.532, 7.969], [-1.252, 2.172, 7.972], [0.003, 4.347, 7.971], [1.263, 2.172, 7.97], [-2.511, 4.348, 7.97], [2.526, 4.352, 7.971], [1.267, 6.534, 7.973], [-1.255, 6.532, 7.975], [3.782, 2.171, 7.974], [1.262, 0.718, 8.452], [0.006, 2.896, 8.458], [6.301, 0.718, 8.453], [1.263, 5.078, 8.442], [3.781, 0.717, 8.451], [2.522, 2.897, 8.449], [3.785, 5.08, 8.445], [-1.254, 5.078, 8.452], [5.04, 2.897, 8.454], [0.004, 2.885, 9.558], [1.254, 0.734, 9.558], [6.305, 0.725, 9.556], [-1.247, 5.073, 9.558], [2.517, 2.902, 9.554], [3.784, 0.72, 9.556], [3.784, 5.084, 9.549], [1.259, 5.072, 9.55], [5.051, 2.907, 9.561], [-2.366, 6.175, 12.576], [1.735, 5.555, 12.634], [4.067, 2.813, 12.643], [-0.094, 2.693, 12.728], [2.088, 1.869, 15.251], [-0.429, 4.94, 15.3], [3.701, 4.861, 15.32], [5.883, 1.324, 15.453], [0.132, 0.42, 18.204], [-2.192, 3.539, 18.227], [3.697, 0.486, 18.114], [1.615, 3.797, 18.042]]}, "structure_relaxed_in_r2scan": {"lattice_angstrom": [[7.553, 0.0, 0.0], [-3.777, 6.541, 0.0], [-1.694, -0.911, 38.755]], "species": ["In", "La", "La", "La", "La", "La", "In", "La", "H", "H", "H", "H", "H", "H", "H", "H", "H", "C", "C", "C", "C", "C", "C", "C", "C", "C", "C", "C", "C", "C", "C", "C", "C", "C", "C", "C", "C", "C", "C", "C", "C", "C", "C", "C", "C", "C", "C", "C", "C", "C", "C", "C", "C", "C", "C", "C", "C", "C", "C", "C", "C", "C", "C", "C", "C", "C", "C", "C", "C", "C", "C", "C", "C", "C", "C", "C", "C", "C", "C", "C", "C", "C", "C", "C", "C", "C", "C", "C", "C", "C", "C", "C", "C", "C", "C", "C", "C", "C", "C", "C", "C", "C", "C", "C", "C", "C", "C", "C", "C", "C", "C", "C", "C", "C", "C", "C", "C", "C", "C", "C", "C", "C", "C", "C", "C", "C", "C", "C", "C", "C", "C", "C", "C", "C", "C", "C", "C", "C", "C", "C", "C", "C", "C", "C", "C", "C", "C", "C", "C", "C", "C", "C", "C", "C", "C", "C", "C", "C", "C", "C", "C", "C", "C", "C", "C", "C", "C", "C", "C", "C", "C", "C", "C", "C", "C", "C", "C", "C", "C", "C", "C", "C", "C", "C", "C", "C", "C", "C", "C", "C", "C", "C", "C", "C", "C", "C", "C", "H", "H", "H", "H", "H", "H", "H", "H", "H", "La", "La", "La", "In", "La", "La", "In", "La", "La", "La", "In", "La"], "cartesian_positions_angstrom": [[1.548, 3.568, -17.657], [7.15, 0.324, -17.614], [3.704, 0.249, -17.514], [5.384, 3.469, -17.484], [1.768, 1.434, -15.029], [3.366, 4.51, -14.976], [-0.001, 4.409, -14.97], [5.398, 1.276, -14.61], [3.771, 2.183, -11.618], [1.258, 2.19, -11.613], [-3.778, 6.541, -11.62], [2.509, 4.357, -11.624], [-2.514, 4.361, -11.62], [1.256, 6.53, -11.626], [-1.254, 6.537, -11.622], [0.006, 4.36, -11.621], [-1.252, 2.185, -11.616], [3.777, 2.179, -10.51], [1.259, 2.182, -10.508], [0.002, 4.363, -10.52], [3.775, 6.541, -10.512], [2.52, -0.0, -10.516], [-2.518, 4.362, -10.514], [2.516, 4.363, -10.518], [1.258, 6.54, -10.518], [-1.259, 2.18, -10.508], [6.291, 0.725, -10.027], [2.52, 2.91, -10.026], [3.775, 5.087, -10.027], [5.035, 2.908, -10.026], [3.779, 0.726, -10.027], [-1.257, 5.087, -10.028], [-0.001, 2.912, -10.025], [1.26, 0.725, -10.027], [1.259, 5.089, -10.026], [3.779, 5.089, -8.477], [0.002, 2.91, -8.475], [5.039, 2.909, -8.477], [-1.254, 5.09, -8.479], [6.296, 0.729, -8.477], [2.519, 2.908, -8.477], [1.26, 5.088, -8.478], [3.778, 0.728, -8.477], [1.262, 0.728, -8.476], [1.262, 3.636, -7.96], [0.002, 1.455, -7.964], [2.521, 1.455, -7.964], [-2.514, 5.814, -7.966], [0.003, 5.817, -7.965], [5.037, 1.455, -7.969], [3.779, 3.635, -7.966], [2.519, 5.816, -7.967], [-1.258, 3.638, -7.965], [1.258, 3.632, -6.418], [0.005, 1.456, -6.422], [0.002, 5.818, -6.423], [2.519, 1.453, -6.422], [-2.518, 5.819, -6.423], [2.522, 5.816, -6.424], [3.78, 3.635, -6.424], [5.036, 1.454, -6.427], [-1.254, 3.631, -6.423], [3.778, 2.18, -5.912], [-3.776, 6.545, -5.905], [5.04, 4.363, -5.915], [0.002, 4.365, -5.911], [-1.257, 6.542, -5.908], [1.263, 2.18, -5.906], [1.263, 6.542, -5.91], [2.518, 4.361, -5.912], [6.296, 2.177, -5.91], [3.778, 2.18, -4.371], [-2.518, 4.359, -4.374], [0.001, -0.004, -4.363], [2.519, -0.002, -4.366], [0.0, 4.362, -4.37], [1.261, 2.182, -4.365], [5.036, 0.001, -4.368], [6.292, 2.182, -4.367], [2.519, 4.362, -4.37], [5.034, 2.909, -3.853], [3.779, 5.083, -3.854], [6.295, 0.727, -3.855], [-0.001, 2.908, -3.855], [-1.261, 5.084, -3.855], [1.259, 0.727, -3.854], [2.521, 2.909, -3.855], [1.26, 5.088, -3.855], [3.777, 0.728, -3.854], [5.036, 2.907, -2.313], [3.777, 5.088, -2.313], [6.294, 0.727, -2.313], [0.0, 2.907, -2.313], [-1.259, 5.088, -2.313], [1.259, 0.727, -2.313], [2.518, 2.907, -2.313], [1.259, 5.088, -2.313], [3.777, 0.727, -2.313], [-1.259, 3.634, -1.799], [-2.518, 5.814, -1.799], [0.0, 1.454, -1.799], [1.259, 3.634, -1.799], [0.0, 5.814, -1.799], [2.518, 1.454, -1.799], [3.777, 3.634, -1.799], [2.518, 5.814, -1.799], [5.036, 1.454, -1.799], [-1.259, 3.634, -0.257], [-2.518, 5.814, -0.257], [0.0, 1.454, -0.257], [1.259, 3.634, -0.257], [0.0, 5.814, -0.257], [2.518, 1.454, -0.257], [3.777, 3.634, -0.257], [2.518, 5.814, -0.257], [5.036, 1.454, -0.257], [0.0, 4.361, 0.257], [-1.259, 6.541, 0.257], [1.259, 2.18, 0.257], [2.518, 4.361, 0.257], [1.259, 6.541, 0.257], [3.777, 2.18, 0.257], [5.036, 4.361, 0.257], [0.0, 0.0, 0.257], [-1.259, 2.18, 0.257], [0.0, 4.361, 1.799], [-1.259, 6.541, 1.799], [1.259, 2.18, 1.799], [2.518, 4.361, 1.799], [1.259, 6.541, 1.799], [3.777, 2.18, 1.799], [5.036, 4.361, 1.799], [0.0, 0.0, 1.799], [-1.259, 2.18, 1.799], [1.259, 5.088, 2.313], [3.777, 0.727, 2.313], [2.518, 2.907, 2.313], [3.777, 5.088, 2.313], [6.294, 0.727, 2.313], [5.036, 2.907, 2.313], [-1.259, 5.088, 2.313], [1.259, 0.727, 2.313], [0.0, 2.907, 2.313], [1.26, 5.083, 3.855], [3.778, 0.726, 3.852], [2.521, 2.908, 3.855], [3.776, 5.086, 3.854], [6.294, 0.726, 3.855], [5.036, 2.905, 3.855], [-1.258, 5.085, 3.854], [1.26, 0.725, 3.856], [-0.001, 2.906, 3.856], [5.036, 1.452, 4.37], [0.0, 1.452, 4.37], [-1.26, 3.632, 4.37], [3.779, 3.634, 4.368], [1.259, 3.63, 4.368], [-2.518, 5.81, 4.367], [2.52, 1.453, 4.368], [2.517, 5.813, 4.367], [0.002, 5.814, 4.366], [0.001, 1.452, 5.912], [3.777, 3.63, 5.911], [2.518, 1.451, 5.911], [-2.517, 5.813, 5.909], [5.037, 1.452, 5.913], [1.26, 3.632, 5.91], [-1.257, 3.631, 5.912], [0.0, 5.812, 5.909], [2.521, 5.813, 5.91], [6.295, 2.178, 6.421], [0.002, -0.0, 6.424], [1.26, 2.179, 6.421], [0.002, 4.36, 6.421], [-2.516, 4.359, 6.422], [2.518, 4.359, 6.422], [1.259, 6.538, 6.422], [-1.258, 6.539, 6.425], [3.777, 2.177, 6.424], [3.779, 6.54, 7.973], [-1.258, 2.18, 7.969], [-0.0, 4.356, 7.97], [1.26, 2.178, 7.971], [-2.516, 4.357, 7.972], [2.522, 4.359, 7.973], [1.263, 6.541, 7.974], [-1.26, 6.541, 7.975], [3.779, 2.18, 7.974], [1.259, 0.726, 8.462], [0.001, 2.903, 8.461], [6.298, 0.728, 8.459], [1.259, 5.086, 8.454], [3.778, 0.725, 8.456], [2.519, 2.904, 8.458], [3.78, 5.088, 8.459], [-1.258, 5.087, 8.46], [5.038, 2.904, 8.463], [0.002, 2.902, 9.563], [1.254, 0.735, 9.568], [6.304, 0.736, 9.565], [-1.258, 5.078, 9.567], [2.512, 2.91, 9.564], [3.779, 0.724, 9.564], [3.78, 5.086, 9.567], [1.26, 5.078, 9.561], [5.045, 2.911, 9.569], [-2.11, 5.79, 12.753], [1.946, 5.877, 12.762], [3.784, 2.776, 12.832], [-0.11, 2.662, 12.926], [1.868, 1.544, 15.499], [-0.086, 4.902, 15.533], [3.664, 4.864, 15.53], [5.609, 1.653, 15.624], [-0.151, 0.468, 18.435], [-2.168, 3.798, 18.437], [3.634, 0.501, 18.375], [1.664, 3.701, 18.372]]}}, {"contact_face": "(111)", "contact_strains_percent": [5.2, 5.2], "area_angstrom2": 49.4, "formula": "C180H18In5La15", "electron_barrier_eV": 3.68, "hole_barrier_eV": 1.61, "interface_energy_J_per_m2": -0.24, "k_mesh": [4, 4, 1], "largest_force_eV_per_angstrom": 0.318, "relaxation_settled": false, "thickest_mixed_layer_angstrom": 0.0, "contact_atoms": 20, "contact_atoms_over_3.6_angstrom_from_the_semiconductors": 20, "structure_from_the_learned_potential": {"lattice_angstrom": [[7.553, 0.0, 0.0], [-3.777, 6.541, 0.0], [-4.081, 2.21, 38.293]], "species": ["La", "In", "La", "La", "In", "La", "La", "La", "H", "H", "H", "H", "H", "H", "H", "H", "H", "C", "C", "C", "C", "C", "C", "C", "C", "C", "C", "C", "C", "C", "C", "C", "C", "C", "C", "C", "C", "C", "C", "C", "C", "C", "C", "C", "C", "C", "C", "C", "C", "C", "C", "C", "C", "C", "C", "C", "C", "C", "C", "C", "C", "C", "C", "C", "C", "C", "C", "C", "C", "C", "C", "C", "C", "C", "C", "C", "C", "C", "C", "C", "C", "C", "C", "C", "C", "C", "C", "C", "C", "C", "C", "C", "C", "C", "C", "C", "C", "C", "C", "C", "C", "C", "C", "C", "C", "C", "C", "C", "C", "C", "C", "C", "C", "C", "C", "C", "C", "C", "C", "C", "C", "C", "C", "C", "C", "C", "C", "C", "C", "C", "C", "C", "C", "C", "C", "C", "C", "C", "C", "C", "C", "C", "C", "C", "C", "C", "C", "C", "C", "C", "C", "C", "C", "C", "C", "C", "C", "C", "C", "C", "C", "C", "C", "C", "C", "C", "C", "C", "C", "C", "C", "C", "C", "C", "C", "C", "C", "C", "C", "C", "C", "C", "C", "C", "C", "C", "C", "C", "C", "C", "C", "C", "C", "C", "C", "C", "C", "H", "H", "H", "H", "H", "H", "H", "H", "H", "La", "In", "La", "La", "La", "La", "La", "In", "In", "La", "La", "La"], "cartesian_positions_angstrom": [[2.082, 3.767, -17.552], [-3.632, 6.625, -17.381], [-0.244, 6.753, -17.305], [-1.653, 3.016, -17.336], [0.152, 4.424, -14.789], [4.285, 4.552, -14.712], [1.748, 1.428, -14.707], [5.824, 0.704, -14.623], [1.259, 2.189, -11.608], [1.253, 6.529, -11.608], [-1.253, 2.19, -11.602], [3.774, 2.186, -11.606], [2.52, -0.008, -11.611], [2.515, 4.364, -11.603], [-0.002, 4.363, -11.611], [-2.502, 4.368, -11.606], [0.003, 0.003, -11.602], [1.262, 2.182, -10.499], [5.033, -0.003, -10.499], [3.775, 2.182, -10.5], [-0.0, 4.36, -10.51], [-1.256, 2.182, -10.496], [2.516, 4.364, -10.497], [2.519, 0.001, -10.505], [-0.001, 0.001, -10.495], [-2.515, 4.361, -10.497], [1.261, 0.728, -10.019], [3.777, 0.727, -10.018], [3.778, 5.087, -10.015], [0.004, 2.909, -10.014], [5.036, 2.906, -10.017], [2.518, 2.91, -10.014], [6.291, 0.726, -10.016], [-1.255, 5.089, -10.018], [1.255, 5.086, -10.012], [2.519, 2.907, -8.464], [-0.0, 2.904, -8.467], [1.261, 0.726, -8.471], [6.297, 0.725, -8.468], [3.778, 5.09, -8.467], [-1.257, 5.087, -8.468], [5.038, 2.908, -8.469], [3.778, 0.727, -8.47], [1.26, 5.087, -8.466], [2.518, 5.814, -7.952], [0.002, 5.816, -7.956], [5.038, 1.454, -7.956], [1.258, 3.633, -7.956], [2.519, 1.451, -7.954], [0.002, 1.45, -7.952], [-1.257, 3.633, -7.954], [3.78, 3.636, -7.957], [-2.516, 5.815, -7.953], [2.514, 5.813, -6.412], [5.034, 1.451, -6.414], [0.0, 5.812, -6.417], [1.258, 3.632, -6.415], [3.778, 3.632, -6.416], [2.518, 1.453, -6.413], [-0.004, 1.453, -6.412], [-1.262, 3.627, -6.415], [-2.519, 5.807, -6.412], [5.033, -0.002, -5.903], [-0.001, -0.003, -5.905], [-1.263, 2.177, -5.898], [3.776, 2.179, -5.902], [2.519, 4.358, -5.906], [1.257, 2.178, -5.904], [2.517, -0.003, -5.906], [5.037, 4.354, -5.897], [-0.005, 4.357, -5.906], [1.257, 6.535, -4.364], [7.55, -0.008, -4.364], [3.77, 2.175, -4.363], [-1.262, 2.175, -4.359], [2.516, 4.36, -4.366], [1.255, 2.174, -4.364], [5.038, 4.355, -4.357], [2.513, 0.0, -4.366], [-0.006, 4.356, -4.365], [5.03, 2.899, -3.852], [3.778, 5.081, -3.851], [6.292, 0.72, -3.852], [-0.003, 2.902, -3.85], [-1.26, 5.089, -3.848], [1.252, 0.721, -3.849], [2.513, 2.905, -3.852], [1.255, 5.082, -3.851], [3.775, 0.721, -3.851], [5.036, 2.907, -2.313], [3.777, 5.088, -2.313], [6.294, 0.727, -2.313], [0.0, 2.907, -2.313], [-1.259, 5.088, -2.313], [1.259, 0.727, -2.313], [2.518, 2.907, -2.313], [1.259, 5.088, -2.313], [3.777, 0.727, -2.313], [-1.259, 3.634, -1.799], [-2.518, 5.814, -1.799], [0.0, 1.454, -1.799], [1.259, 3.634, -1.799], [0.0, 5.814, -1.799], [2.518, 1.454, -1.799], [3.777, 3.634, -1.799], [2.518, 5.814, -1.799], [5.036, 1.454, -1.799], [-1.259, 3.634, -0.257], [-2.518, 5.814, -0.257], [0.0, 1.454, -0.257], [1.259, 3.634, -0.257], [0.0, 5.814, -0.257], [2.518, 1.454, -0.257], [3.777, 3.634, -0.257], [2.518, 5.814, -0.257], [5.036, 1.454, -0.257], [0.0, 4.361, 0.257], [-1.259, 6.541, 0.257], [1.259, 2.18, 0.257], [2.518, 4.361, 0.257], [1.259, 6.541, 0.257], [3.777, 2.18, 0.257], [5.036, 4.361, 0.257], [0.0, 0.0, 0.257], [-1.259, 2.18, 0.257], [0.0, 4.361, 1.799], [-1.259, 6.541, 1.799], [1.259, 2.18, 1.799], [2.518, 4.361, 1.799], [1.259, 6.541, 1.799], [3.777, 2.18, 1.799], [5.036, 4.361, 1.799], [0.0, 0.0, 1.799], [-1.259, 2.18, 1.799], [1.259, 5.088, 2.313], [3.777, 0.727, 2.313], [2.518, 2.907, 2.313], [3.777, 5.088, 2.313], [6.294, 0.727, 2.313], [5.036, 2.907, 2.313], [-1.259, 5.088, 2.313], [1.259, 0.727, 2.313], [0.0, 2.907, 2.313], [1.257, 5.083, 3.853], [3.779, 0.721, 3.853], [2.513, 2.905, 3.851], [3.775, 5.084, 3.848], [6.294, 0.724, 3.85], [5.038, 2.905, 3.849], [-1.256, 5.082, 3.852], [1.259, 0.726, 3.851], [0.002, 2.904, 3.851], [3.776, 3.629, 4.365], [-1.257, 3.63, 4.367], [1.258, 3.632, 4.371], [2.521, 1.451, 4.361], [2.517, 5.811, 4.365], [-0.001, 1.451, 4.364], [5.036, 1.453, 4.367], [-0.0, 5.811, 4.368], [-2.517, 5.811, 4.361], [5.035, 1.449, 5.908], [1.261, 3.624, 5.911], [-0.002, 5.812, 5.909], [0.004, 1.447, 5.904], [3.776, 3.63, 5.906], [2.518, 1.447, 5.903], [-1.259, 3.628, 5.909], [-2.519, 5.81, 5.903], [2.522, 5.807, 5.904], [2.517, 4.354, 6.424], [-1.256, 2.172, 6.413], [0.002, -0.005, 6.421], [5.038, -0.007, 6.415], [3.775, 2.176, 6.418], [-2.518, 4.357, 6.416], [1.261, 2.172, 6.423], [0.002, 4.357, 6.412], [2.514, -0.005, 6.422], [2.523, 4.349, 7.968], [7.56, -0.009, 7.966], [-1.26, 2.173, 7.96], [3.78, 2.175, 7.961], [5.032, -0.009, 7.962], [5.036, 4.353, 7.959], [1.263, 2.173, 7.967], [2.522, -0.011, 7.968], [0.001, 4.353, 7.962], [3.776, 0.723, 8.445], [1.262, 5.077, 8.439], [2.522, 2.896, 8.45], [3.779, 5.078, 8.447], [-1.259, 5.076, 8.442], [1.266, 0.72, 8.444], [0.0, 2.899, 8.442], [5.037, 2.901, 8.446], [6.295, 0.717, 8.435], [3.777, 5.074, 9.547], [3.773, 0.717, 9.552], [2.527, 2.9, 9.554], [1.273, 5.082, 9.55], [1.272, 0.715, 9.551], [5.037, 2.914, 9.552], [-0.002, 2.899, 9.549], [-1.269, 5.082, 9.554], [6.291, 0.711, 9.544], [-0.107, 4.795, 12.334], [3.762, 4.787, 12.61], [5.807, 1.159, 12.668], [1.666, 1.289, 12.828], [1.631, 3.83, 15.154], [-1.94, 3.536, 15.194], [3.613, 0.204, 15.521], [-0.128, 0.233, 15.407], [-0.147, 4.488, 18.113], [1.71, 1.43, 18.019], [3.836, 4.386, 18.009], [5.617, 1.025, 18.225]]}, "structure_relaxed_in_r2scan": {"lattice_angstrom": [[7.553, 0.0, 0.0], [-3.777, 6.541, 0.0], [-3.948, 2.226, 38.77]], "species": ["La", "In", "La", "La", "In", "La", "La", "La", "H", "H", "H", "H", "H", "H", "H", "H", "H", "C", "C", "C", "C", "C", "C", "C", "C", "C", "C", "C", "C", "C", "C", "C", "C", "C", "C", "C", "C", "C", "C", "C", "C", "C", "C", "C", "C", "C", "C", "C", "C", "C", "C", "C", "C", "C", "C", "C", "C", "C", "C", "C", "C", "C", "C", "C", "C", "C", "C", "C", "C", "C", "C", "C", "C", "C", "C", "C", "C", "C", "C", "C", "C", "C", "C", "C", "C", "C", "C", "C", "C", "C", "C", "C", "C", "C", "C", "C", "C", "C", "C", "C", "C", "C", "C", "C", "C", "C", "C", "C", "C", "C", "C", "C", "C", "C", "C", "C", "C", "C", "C", "C", "C", "C", "C", "C", "C", "C", "C", "C", "C", "C", "C", "C", "C", "C", "C", "C", "C", "C", "C", "C", "C", "C", "C", "C", "C", "C", "C", "C", "C", "C", "C", "C", "C", "C", "C", "C", "C", "C", "C", "C", "C", "C", "C", "C", "C", "C", "C", "C", "C", "C", "C", "C", "C", "C", "C", "C", "C", "C", "C", "C", "C", "C", "C", "C", "C", "C", "C", "C", "C", "C", "C", "C", "C", "C", "C", "C", "C", "H", "H", "H", "H", "H", "H", "H", "H", "H", "La", "In", "La", "La", "La", "La", "La", "In", "In", "La", "La", "La"], "cartesian_positions_angstrom": [[2.029, 3.37, -17.703], [-3.679, 6.643, -17.617], [0.112, 6.7, -17.633], [-1.798, 3.396, -17.596], [0.178, 4.458, -15.024], [3.974, 4.552, -14.888], [1.955, 1.073, -14.914], [5.943, 1.027, -14.75], [1.258, 2.18, -11.617], [1.256, 6.537, -11.618], [-1.249, 2.187, -11.62], [3.776, 2.184, -11.626], [2.521, -0.01, -11.623], [2.509, 4.364, -11.612], [-0.008, 4.361, -11.621], [-2.509, 4.362, -11.62], [-0.008, 0.006, -11.623], [1.262, 2.18, -10.512], [5.034, 0.001, -10.512], [3.777, 2.181, -10.517], [-0.0, 4.357, -10.52], [-1.258, 2.182, -10.513], [2.516, 4.366, -10.507], [2.518, 0.0, -10.517], [-0.001, 0.003, -10.516], [-2.516, 4.361, -10.514], [1.259, 0.726, -10.028], [3.775, 0.728, -10.029], [3.779, 5.091, -10.028], [0.002, 2.906, -10.026], [5.036, 2.908, -10.029], [2.52, 2.909, -10.029], [6.292, 0.728, -10.028], [-1.257, 5.088, -10.029], [1.253, 5.089, -10.025], [2.516, 2.91, -8.478], [-0.0, 2.902, -8.478], [1.261, 0.728, -8.48], [6.29, 0.727, -8.474], [3.772, 5.083, -8.479], [-1.261, 5.088, -8.479], [5.037, 2.908, -8.479], [3.773, 0.723, -8.48], [1.262, 5.088, -8.479], [2.518, 5.814, -7.962], [0.001, 5.811, -7.966], [5.029, 1.455, -7.967], [1.255, 3.636, -7.965], [2.519, 1.456, -7.964], [-0.0, 1.449, -7.964], [-1.257, 3.633, -7.965], [3.778, 3.632, -7.964], [-2.523, 5.815, -7.965], [2.515, 5.815, -6.421], [5.037, 1.456, -6.424], [0.002, 5.818, -6.424], [1.258, 3.635, -6.423], [3.779, 3.635, -6.422], [2.518, 1.457, -6.422], [-0.001, 1.456, -6.422], [-1.256, 3.633, -6.424], [-2.516, 5.816, -6.422], [5.035, 0.004, -5.91], [-0.001, 0.001, -5.913], [-1.259, 2.182, -5.906], [3.778, 2.182, -5.911], [2.519, 4.361, -5.912], [1.258, 2.181, -5.909], [2.52, 0.003, -5.91], [5.04, 4.361, -5.911], [-0.001, 4.364, -5.909], [1.261, 6.543, -4.368], [7.555, 0.0, -4.368], [3.778, 2.182, -4.368], [-1.258, 2.179, -4.363], [2.521, 4.359, -4.37], [1.261, 2.18, -4.367], [5.037, 4.362, -4.369], [2.519, -0.001, -4.368], [0.0, 4.362, -4.366], [5.036, 2.91, -3.854], [3.779, 5.088, -3.854], [6.297, 0.725, -3.852], [0.002, 2.908, -3.853], [-1.26, 5.088, -3.852], [1.261, 0.726, -3.853], [2.519, 2.907, -3.851], [1.262, 5.087, -3.854], [3.777, 0.728, -3.854], [5.036, 2.907, -2.313], [3.777, 5.088, -2.313], [6.294, 0.727, -2.313], [0.0, 2.907, -2.313], [-1.259, 5.088, -2.313], [1.259, 0.727, -2.313], [2.518, 2.907, -2.313], [1.259, 5.088, -2.313], [3.777, 0.727, -2.313], [-1.259, 3.634, -1.799], [-2.518, 5.814, -1.799], [0.0, 1.454, -1.799], [1.259, 3.634, -1.799], [0.0, 5.814, -1.799], [2.518, 1.454, -1.799], [3.777, 3.634, -1.799], [2.518, 5.814, -1.799], [5.036, 1.454, -1.799], [-1.259, 3.634, -0.257], [-2.518, 5.814, -0.257], [0.0, 1.454, -0.257], [1.259, 3.634, -0.257], [0.0, 5.814, -0.257], [2.518, 1.454, -0.257], [3.777, 3.634, -0.257], [2.518, 5.814, -0.257], [5.036, 1.454, -0.257], [0.0, 4.361, 0.257], [-1.259, 6.541, 0.257], [1.259, 2.18, 0.257], [2.518, 4.361, 0.257], [1.259, 6.541, 0.257], [3.777, 2.18, 0.257], [5.036, 4.361, 0.257], [0.0, 0.0, 0.257], [-1.259, 2.18, 0.257], [0.0, 4.361, 1.799], [-1.259, 6.541, 1.799], [1.259, 2.18, 1.799], [2.518, 4.361, 1.799], [1.259, 6.541, 1.799], [3.777, 2.18, 1.799], [5.036, 4.361, 1.799], [0.0, 0.0, 1.799], [-1.259, 2.18, 1.799], [1.259, 5.088, 2.313], [3.777, 0.727, 2.313], [2.518, 2.907, 2.313], [3.777, 5.088, 2.313], [6.294, 0.727, 2.313], [5.036, 2.907, 2.313], [-1.259, 5.088, 2.313], [1.259, 0.727, 2.313], [0.0, 2.907, 2.313], [1.26, 5.09, 3.85], [3.775, 0.728, 3.853], [2.519, 2.91, 3.856], [3.775, 5.089, 3.853], [6.294, 0.727, 3.853], [5.033, 2.91, 3.854], [-1.259, 5.091, 3.851], [1.261, 0.729, 3.856], [0.001, 2.911, 3.854], [3.776, 3.638, 4.369], [-1.26, 3.637, 4.368], [1.26, 3.638, 4.37], [2.519, 1.457, 4.371], [2.517, 5.815, 4.369], [-0.001, 1.456, 4.37], [5.035, 1.456, 4.369], [0.001, 5.815, 4.367], [-2.519, 5.814, 4.368], [5.033, 1.46, 5.914], [1.257, 3.644, 5.913], [0.001, 5.818, 5.911], [-0.003, 1.459, 5.915], [3.776, 3.642, 5.912], [2.518, 1.462, 5.917], [-1.262, 3.642, 5.913], [-2.521, 5.82, 5.912], [2.514, 5.822, 5.91], [2.517, 4.37, 6.42], [-1.262, 2.188, 6.424], [-0.004, 0.004, 6.423], [5.034, 0.006, 6.425], [3.777, 2.19, 6.426], [-2.52, 4.367, 6.424], [1.256, 2.19, 6.422], [-0.002, 4.366, 6.426], [2.517, 0.004, 6.421], [2.518, 4.37, 7.968], [7.551, 0.005, 7.971], [-1.262, 2.188, 7.975], [3.773, 2.19, 7.973], [5.034, 0.007, 7.973], [5.032, 4.369, 7.973], [1.261, 2.188, 7.972], [2.516, 0.009, 7.97], [-0.0, 4.366, 7.974], [3.775, 0.736, 8.453], [1.259, 5.093, 8.457], [2.516, 2.918, 8.457], [3.773, 5.094, 8.458], [-1.26, 5.095, 8.45], [1.256, 0.734, 8.452], [0.0, 2.912, 8.457], [5.032, 2.915, 8.458], [6.293, 0.734, 8.461], [3.774, 5.09, 9.56], [3.772, 0.737, 9.561], [2.516, 2.92, 9.562], [1.267, 5.088, 9.564], [1.247, 0.729, 9.558], [5.036, 2.923, 9.564], [-0.001, 2.9, 9.564], [-1.27, 5.097, 9.558], [6.303, 0.732, 9.568], [-0.177, 4.758, 12.585], [3.716, 4.794, 12.795], [5.921, 1.213, 12.883], [1.708, 1.167, 12.846], [1.687, 3.682, 15.388], [-1.966, 3.722, 15.379], [3.702, 0.103, 15.588], [-0.036, 0.187, 15.568], [-0.07, 4.502, 18.305], [1.805, 1.238, 18.261], [3.721, 4.466, 18.264], [5.614, 1.234, 18.252]]}}], "notes_on_the_results": {"notes": ["the relaxation of cell 2 stopped before it had settled, so those values aren't a fully relaxed interface's"]}, "run_times": ["structure search with the learned potential PET-MAD, 2 runs (218 atoms): 1,823 to 1,828 s each on 16 vCPUs (AMD EPYC).", "r²SCAN relaxation in our DFT code, 2 runs (218 atoms): 385 to 466 s each on 16 vCPUs (AMD EPYC, Intel Xeon).", "r²SCAN single point in our DFT code, 2 runs (218 atoms): 281 to 465 s each on 16 vCPUs (AMD EPYC, Intel Xeon)."]}